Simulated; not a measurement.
{"step": "SiBr4* → SiBr3* + Br*", "face": "tetragonal WSi₂(112)", "about": "Part of a network of reactions for the thermal atomic layer deposition of WSi2 on itself. The slab was cut from the crystal at rev-vdW-DF2's lattice (a = 3.226, c = 7.858 Å), and is 8.4 Å thick, with its lowest 57% of atoms held and Si outermost. In rev-vdW-DF2 it had the lowest surface energy of 19 endings of 9 low-index faces that aren't polar, each in its smallest cell, at chemical potentials midway between those of the film's equilibria with its two neighbouring solids. In rev-vdW-DF2's tests of this slab with Cl, CO and an adatom, a finer k-mesh than the energies' moved an energy of adsorption by up to 0.005 eV (0.3%), a wider cell (where the site was the same) by 0.04 eV (2.4%), and more held layers by 0.09 eV (5.5%), where the percentages are of those energies' mean size. Its outer atoms shift off their symmetric places, in patterns that lie within 0.02 eV a cell of one another. The film is taken to be this form of the crystal, though it may grow in another, or be amorphous.", "method": "Plane-wave PAW DFT in our DFT code. rev-vdW-DF2 made the structures and vibrations, from starts that learned potentials proposed, and r²SCAN+rVV10, optB88-vdW and RPBE are single points on those structures. optB88-vdW is close kin to rev-vdW-DF2, so their agreement shows little, and RPBE has no dispersion, so it binds large fragments too weakly. A star marks what is adsorbed. Each fragment is alone in its cell on a clean face, where a film that grows is crowded and rough. Energies are electronic, with no zero-point energy unless they say so. The slab is W24Si60, with its lowest 48 atoms held, in a cell of 1.24 nm² by 27.5 Å, with a dipole correction. Its k-mesh is 2×2 shifted for structures and 3×3 for energies, which are extrapolated from a Gaussian smearing of 0.2 eV. Each energy had a search for lower electronic states. rev-vdW-DF2's also tested for a magnet, and the other methods have spin only where it found one. Wavenumbers are with the slab held still, so by the reduced mass the stretch of a bond to one of its atoms is too low, by up to about half where that atom is much the lighter. Reactants and products are each at their lowest found, and apart, from runs that aren't among those timed here. For a metal complex that any cycle doses, a whole silane, H2, O2, O3 and N2O, that is only among the forms in which it lands from the gas. Free molecules and solids were relaxed in rev-vdW-DF2 too, in cells and meshes of their own, and each method has one cutoff for them and the slab. Atoms count as bonded within 1.22 times the sum of their covalent radii plus 0.1 Å, and hollows of different stacking aren't told apart.", "search": "The learned potential PET-MAD began 18 scans and 40 guesses with the bonds half made, and refined the lowest, which it also tried at 24 other places. Another learned potential climbed from 32 copies of the lowest tops. DFT tried 4 of the lowest paths, and a lower one may exist. Moves between sites and conformers are taken to be faster than the step. One calculator jumped between all these structures, which is the likely cause of any warning on its trajectory's energy.", "known_errors": ["Against 15 barriers of small molecules on Ru, Rh, Ir and NiAl, derived from measurements (three are those of functionals that match molecular beams, one of them RPBE), the mean absolute error was 0.41 eV (46% of the mean size) in rev-vdW-DF2, 0.50 (55%) in r²SCAN+rVV10, 0.35 (39%) in optB88-vdW and 0.16 (18%) in RPBE. On average rev-vdW-DF2 put the 7 from the gas 0.56 eV (77%) too low, the 5 splittings on the surface 0.29 eV (31%) too low and the 3 recombinations 0.28 eV (22%) too high. In rev-vdW-DF2, 29 differences between them of over 0.2 eV (0.87 on average) were 58% off, and 86% had the right sign. So rev-vdW-DF2 missed our pass mark (0.2 eV and 25%, with differences under 50% off and 85% right in sign). RPBE met it. Trends between faces are barely tested. No measured case had a halogen, a precursor or a large ligand, or was on Mo or a silicide.", "A random 162 steps were searched again on PET-MAD alone, about three times as hard and from another seed. In rev-vdW-DF2 its top was over 0.1 eV lower (about 14% of a typical barrier) in 24, and that much higher in 11. Only 10 of the lower ones were converged saddles that lead to the products, and those were at most 0.5 eV lower.", "As a test of the program alone, VASP made r²SCAN+rVV10 single points on the same structures for 1099 steps of smaller fragments without spin. Its barriers differed from our DFT code's by a mean 0.004 eV (0.6% of their mean size), and by at most 0.03."], "outcome": "The top is a saddle that was converged on DFT's forces, with a negative curvature along its mode. DFT relaxations from its two sides gave the structures before and after it. Those could stop at 0.05 eV/Å, so either may be a shelf and no true minimum.", "top_above_the_reactants_eV": {"rev-vdW-DF2": 0.29, "r²SCAN+rVV10": 0.46, "optB88-vdW": 0.31, "RPBE": 0.4, "range": "0.17 eV, 47% of their mean size (0.17 eV without RPBE)"}, "top_above_the_free_molecule_eV": {"rev-vdW-DF2": -0.24, "r²SCAN+rVV10": -0.08, "optB88-vdW": -0.34, "RPBE": 0.67, "range": "1.01 eV, 304% of their mean size (0.26 eV without RPBE)", "signs": "differ, but only by RPBE's"}, "reaction_energy_eV": {"rev-vdW-DF2": -1.69, "r²SCAN+rVV10": -1.83, "optB88-vdW": -1.69, "RPBE": -1.59, "range": "0.24 eV, 14% of their mean size (0.14 eV without RPBE)", "signs": "agree"}, "rates": {"about": "By transition-state theory, at kT/h over the highest in free energy of the top and the two sides, with no tunnelling, diffusion or count of equivalent paths. Where two fragments meet, a constant is per site, and is to be multiplied by both coverages. The adsorbate's atoms vibrate harmonically on a rigid slab, with imaginary modes and those under 50 cm⁻¹ raised to that, which understates the entropy of what is loosely bound.", "°C": [200, 300, 400], "forward": {"rev-vdW-DF2_zero_point_change_to_the_top_eV": -0.04, "rev-vdW-DF2_prefactor_over_the_top_at_300_°C_per_s": "1.2e+13", "log10_rate_constant_per_s": {"rev-vdW-DF2": [10.4, 10.9, 11.2], "r²SCAN+rVV10": [8.5, 9.4, 10.0], "optB88-vdW": [10.1, 10.7, 11.1], "RPBE": [9.2, 9.9, 10.4], "range": [1.9, 1.5, 1.2], "range_without_RPBE": [1.9, 1.5, 1.2]}}, "backward": {"rev-vdW-DF2_zero_point_change_to_the_top_eV": -0.03, "rev-vdW-DF2_prefactor_over_the_top_at_300_°C_per_s": "6.7e+12", "log10_rate_constant_per_s": {"rev-vdW-DF2": [-8.0, -4.3, -1.8], "r²SCAN+rVV10": [-11.3, -7.1, -4.1], "optB88-vdW": [-8.2, -4.5, -1.9], "RPBE": [-8.2, -4.5, -1.9], "range": [3.3, 2.8, 2.3], "range_without_RPBE": [3.3, 2.8, 2.3]}}, "from_the_gas": {"about": "Of an ideal gas that is trapped at every collision, and then either leaves or takes this step, on 15 sites a nm².", "collisions_per_site_and_s_at_10_Pa": [4300.0, 3900.0, 3600.0], "log10_chance_per_collision": {"rev-vdW-DF2": [-1.3, -1.5, -1.7], "r²SCAN+rVV10": [-2.9, -2.9, -2.8], "optB88-vdW": [-0.4, -0.7, -1.0], "RPBE": [-11.0, -9.5, -8.5], "range": [10.6, 8.8, 7.5], "range_without_RPBE": [2.5, 2.2, 1.8]}}}, "in_rev-vdW-DF2": {"apart": {"SiBr4*": "no bond to the slab", "Br*": "Br to 1 Si", "SiBr3*": "Si to 1 Si"}, "along_the_path": {"before": {"eV_against_the_top_on_the_structures_mesh": -0.34, "parting_Br1–Si2_Å": 2.22, "bonded": "no bond to the slab"}, "top": {"eV_against_the_top_on_the_structures_mesh": 0.0, "parting_Br1–Si2_Å": 2.45, "bonded": "Br to 1 Si (×2)"}, "after": {"eV_against_the_top_on_the_structures_mesh": -1.09, "parting_Br1–Si2_Å": 5.95, "bonded": "Br to 1 Si (×3)"}}, "at_the_top": {"bonds_to_the_slab_Å": {"Br1–Si(s)": [2.64], "Br5–Si(s)": [2.69]}, "own_bonds_Å": {"Br1–Si2": 2.45, "Si2–Br3": 2.27, "Si2–Br4": 2.26, "Si2–Br5": 2.39}, "bader_charge_e": -0.41, "bader_charges_e": {"Br1": -0.45, "Si2": 1.74, "Br3": -0.57, "Br4": -0.61, "Br5": -0.52}, "work_function_eV": {"clean": 4.63, "with_it": 4.85}, "largest_move_of_a_slab_atom_Å": 0.09, "wavenumbers_cm-1": "88i 15 18 27 30 41 54 72 87 93 105 130 286 367 409", "structure_Å": "Br1 0.00 0.00 2.54; Si2 -2.05 0.64 3.72; Br3 -2.41 0.99 5.93; Br4 -3.65 -0.73 2.90; Br5 -2.47 2.74 2.66; Si(s) 0.74 -0.43 0.04; Si(s) -2.49 2.78 -0.03"}}, "notes": ["SiBr4* is taken as it lands from the gas, with no full bond from its Si to the slab. A form with one may be much lower, and may be the one in which it lands on another face.", "In RPBE the reactant lies above the free molecule at this structure, so that method's rates here mean little."], "run_times": ["a search for a fragment's poses with the learned potential PET-MAD (89 atoms): 439 s on 16 vCPUs (AMD EPYC).", "a search for a step's saddles with the learned potential PET-MAD (89 atoms): 1,655 s on 16 vCPUs (AMD EPYC).", "rev-vdW-DF2 search for a saddle and its ends in our DFT code, with the learned potential PET-MAD choosing the steps, 2 runs (89 atoms): 985 to 1,589 s each on 16 vCPUs (Intel Xeon).", "rev-vdW-DF2 relaxation of a slab in our DFT code (84 atoms): 26 s on 16 vCPUs (AMD EPYC).", "rev-vdW-DF2 single point on a slab in our DFT code, with a search for lower electronic states, 3 runs (84 to 89 atoms): 15 to 298 s each on 16 vCPUs (AMD EPYC).", "r²SCAN+rVV10 single point on a slab in our DFT code, with a search for lower electronic states, 2 runs (84 to 89 atoms): 90 to 91 s each on 16 vCPUs (AMD EPYC).", "optB88-vdW single point on a slab in our DFT code, with a search for lower electronic states, 2 runs (84 to 89 atoms): 30 s each on 16 vCPUs (AMD EPYC).", "RPBE single point on a slab in our DFT code, with a search for lower electronic states, 2 runs (84 to 89 atoms): 39 to 111 s each on 16 vCPUs (Intel Xeon).", "searches for saddles and their ends with a learned potential, and not DFT (89 atoms): 6 s on one shared H100.", "rev-vdW-DF2 force constants of an adsorbate by finite differences in our DFT code (89 atoms): 398 s on 16 vCPUs (AMD EPYC)."]}